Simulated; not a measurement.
{"series": "Ions by the loss of NH2 from SnMe(NH2)ₙ, in the gas", "what_changes": "the number of NH2 ligands, n", "about": "These values are gathered from the members' own records, and the series may have further members that aren't given here. A pair of members is compared in the methods that have both. The methods disagree on it if two put it in opposite orders, each by more than any stated margin, and it's otherwise too close to tell if one is within that margin. Signs are counted likewise. A percentage is null where the mean size is within the margin. Agreement between methods doesn't show that they're right.", "quantities": [{"quantity": "the threshold at 0 K of dissociative attachment, with the electron on what is lost, in eV", "methods_and_checks": ["A threshold is the least energy that an electron has to bring for the parts at rest, with no barrier or resonance calculated, and a negative one means that the step gives out energy. Single points in PySCF, in a triple-zeta basis with diffuse functions (quadruple zeta for CCSD(T)), on ωB97X-D3(BJ) structures, with a shared spin–orbit shift and, unless the value is vertical, zero-point energy. A member may never have been made. Each ion has the lowest form that any start reached. Other isomers weren't searched for, and may lie lower. Thresholds of attachment aren't checked against measurements."], "members": [{"member": "e⁻ + SnMe(NH2) → SnMe + NH2⁻", "ωB97M-V": 2.56, "PBE0-D3(BJ)": 2.61, "r²SCAN-D4": 2.59, "B2GP-PLYP-D3(BJ)": 2.59, "CCSD(T)": 2.54}, {"member": "e⁻ + SnMe(NH2)2 → SnMe(NH2) + NH2⁻", "ωB97M-V": 0.93, "PBE0-D3(BJ)": 1.08, "r²SCAN-D4": 1.1, "B2GP-PLYP-D3(BJ)": 0.9, "CCSD(T)": 0.86}, {"member": "e⁻ + SnMe(NH2)3 → SnMe(NH2)2 + NH2⁻", "ωB97M-V": 2.51, "PBE0-D3(BJ)": 2.48, "r²SCAN-D4": 2.33, "B2GP-PLYP-D3(BJ)": 2.48, "CCSD(T)": 2.52}], "agreement": {"margin": 0.05, "all methods": {"on_each_member's_sign": {"agree": 3, "disagree": 0}, "on_each_pair's_order": {"agree": 2, "disagree": 0, "too_close_to_tell": 1}}, "PBE0-D3(BJ) against ωB97M-V": {"on_each_member's_sign": {"agree": 3, "disagree": 0}, "on_each_pair's_order": {"agree": 2, "disagree": 0, "too_close_to_tell": 1}, "mean_difference": 0.0567, "mean_absolute_difference_as_percent_of_the_mean_size": 3.8, "mean_absolute_difference_in_changes_between_members_as_percent_of_their_mean_size": 11.0}, "r²SCAN-D4 against ωB97M-V": {"on_each_member's_sign": {"agree": 3, "disagree": 0}, "on_each_pair's_order": {"agree": 2, "disagree": 0, "too_close_to_tell": 1}, "mean_difference": 0.00667, "mean_absolute_difference_as_percent_of_the_mean_size": 6.3, "mean_absolute_difference_in_changes_between_members_as_percent_of_their_mean_size": 21.5}, "B2GP-PLYP-D3(BJ) against ωB97M-V": {"on_each_member's_sign": {"agree": 3, "disagree": 0}, "on_each_pair's_order": {"agree": 2, "disagree": 0, "too_close_to_tell": 1}, "mean_difference": -0.01, "mean_absolute_difference_as_percent_of_the_mean_size": 1.5, "mean_absolute_difference_in_changes_between_members_as_percent_of_their_mean_size": 3.7}, "CCSD(T) against ωB97M-V": {"on_each_member's_sign": {"agree": 3, "disagree": 0}, "on_each_pair's_order": {"agree": 2, "disagree": 0, "too_close_to_tell": 1}, "mean_difference": -0.0267, "mean_absolute_difference_as_percent_of_the_mean_size": 1.7, "mean_absolute_difference_in_changes_between_members_as_percent_of_their_mean_size": 4.9}}}, {"quantity": "the threshold at 0 K of dissociative ionisation, in eV", "methods_and_checks": ["A threshold is the least energy that an electron has to bring for the parts at rest, with no barrier or resonance calculated, and a negative one means that the step gives out energy. Single points in PySCF, in a triple-zeta basis with diffuse functions (quadruple zeta for CCSD(T)), on ωB97X-D3(BJ) structures, with a shared spin–orbit shift and, unless the value is vertical, zero-point energy. A member may never have been made. Each ion has the lowest form that any start reached. Other isomers weren't searched for, and may lie lower. The check that follows covers only the members that are marked as within it. On 16 measured thresholds of dissociative ionisation (of halomethanes, three hydrides and three carbonyls), ωB97M-V is off by a mean of 0.25 eV (2.1%), which passes the limit of 3% that was set beforehand, as do its trends."], "members": [{"member": "e⁻ + SnMe(NH2) → SnMe⁺ + NH2 + 2 e⁻", "ωB97M-V": 9.96, "PBE0-D3(BJ)": 9.93, "r²SCAN-D4": 9.99, "B2GP-PLYP-D3(BJ)": 9.96, "CCSD(T)": 10.04}, {"member": "e⁻ + SnMe(NH2)2 → SnMe(NH2)⁺ + NH2 + 2 e⁻", "ωB97M-V": 9.61, "PBE0-D3(BJ)": 9.53, "r²SCAN-D4": 9.52, "B2GP-PLYP-D3(BJ)": 9.54, "CCSD(T)": 9.66}, {"member": "e⁻ + SnMe(NH2)3 → SnMe(NH2)2⁺ + NH2 + 2 e⁻", "ωB97M-V": 9.46, "PBE0-D3(BJ)": 9.33, "r²SCAN-D4": 9.3, "B2GP-PLYP-D3(BJ)": 9.4, "CCSD(T)": 9.55}], "agreement": {"margin": 0.05, "all methods": {"on_each_member's_sign": {"agree": 3, "disagree": 0}, "on_each_pair's_order": {"agree": 3, "disagree": 0}}, "PBE0-D3(BJ) against ωB97M-V": {"on_each_member's_sign": {"agree": 3, "disagree": 0}, "on_each_pair's_order": {"agree": 3, "disagree": 0}, "mean_difference": -0.08, "mean_absolute_difference_as_percent_of_the_mean_size": 0.8, "mean_absolute_difference_in_changes_between_members_as_percent_of_their_mean_size": 20.0}, "r²SCAN-D4 against ωB97M-V": {"on_each_member's_sign": {"agree": 3, "disagree": 0}, "on_each_pair's_order": {"agree": 3, "disagree": 0}, "mean_difference": -0.0733, "mean_absolute_difference_as_percent_of_the_mean_size": 1.0, "mean_absolute_difference_in_changes_between_members_as_percent_of_their_mean_size": 38.0}, "B2GP-PLYP-D3(BJ) against ωB97M-V": {"on_each_member's_sign": {"agree": 3, "disagree": 0}, "on_each_pair's_order": {"agree": 3, "disagree": 0}, "mean_difference": -0.0433, "mean_absolute_difference_as_percent_of_the_mean_size": 0.4, "mean_absolute_difference_in_changes_between_members_as_percent_of_their_mean_size": 14.0}, "CCSD(T) against ωB97M-V": {"on_each_member's_sign": {"agree": 3, "disagree": 0}, "on_each_pair's_order": {"agree": 3, "disagree": 0}, "mean_difference": 0.0733, "mean_absolute_difference_as_percent_of_the_mean_size": 0.8, "mean_absolute_difference_in_changes_between_members_as_percent_of_their_mean_size": 8.0}}}, {"quantity": "the threshold at 0 K of dissociative attachment, with the electron on what remains, in eV", "methods_and_checks": ["A threshold is the least energy that an electron has to bring for the parts at rest, with no barrier or resonance calculated, and a negative one means that the step gives out energy. Single points in PySCF, in a triple-zeta basis with diffuse functions (quadruple zeta for CCSD(T)), on ωB97X-D3(BJ) structures, with a shared spin–orbit shift and, unless the value is vertical, zero-point energy. A member may never have been made. Each ion has the lowest form that any start reached. Other isomers weren't searched for, and may lie lower. Thresholds of attachment aren't checked against measurements."], "members": [{"member": "e⁻ + SnMe(NH2) → SnMe⁻ + NH2", "ωB97M-V": 2.41, "PBE0-D3(BJ)": 2.21, "r²SCAN-D4": 2.08, "B2GP-PLYP-D3(BJ)": 2.4, "CCSD(T)": 2.33}, {"member": "e⁻ + SnMe(NH2)2 → SnMe(NH2)⁻ + NH2", "ωB97M-V": 1.28, "PBE0-D3(BJ)": 1.24, "r²SCAN-D4": 1.18, "B2GP-PLYP-D3(BJ)": 1.24, "CCSD(T)": 1.22}, {"member": "e⁻ + SnMe(NH2)3 → SnMe(NH2)2⁻ + NH2", "ωB97M-V": 1.37, "PBE0-D3(BJ)": 1.34, "r²SCAN-D4": 1.19, "B2GP-PLYP-D3(BJ)": 1.32, "CCSD(T)": 1.36}], "agreement": {"margin": 0.05, "all methods": {"on_each_member's_sign": {"agree": 3, "disagree": 0}, "on_each_pair's_order": {"agree": 2, "disagree": 0, "too_close_to_tell": 1}}, "PBE0-D3(BJ) against ωB97M-V": {"on_each_member's_sign": {"agree": 3, "disagree": 0}, "on_each_pair's_order": {"agree": 3, "disagree": 0}, "mean_difference": -0.09, "mean_absolute_difference_as_percent_of_the_mean_size": 5.3, "mean_absolute_difference_in_changes_between_members_as_percent_of_their_mean_size": 15.0}, "r²SCAN-D4 against ωB97M-V": {"on_each_member's_sign": {"agree": 3, "disagree": 0}, "on_each_pair's_order": {"agree": 2, "disagree": 0, "too_close_to_tell": 1}, "mean_difference": -0.203, "mean_absolute_difference_as_percent_of_the_mean_size": 12.1, "mean_absolute_difference_in_changes_between_members_as_percent_of_their_mean_size": 20.4}, "B2GP-PLYP-D3(BJ) against ωB97M-V": {"on_each_member's_sign": {"agree": 3, "disagree": 0}, "on_each_pair's_order": {"agree": 3, "disagree": 0}, "mean_difference": -0.0333, "mean_absolute_difference_as_percent_of_the_mean_size": 2.0, "mean_absolute_difference_in_changes_between_members_as_percent_of_their_mean_size": 3.5}, "CCSD(T) against ωB97M-V": {"on_each_member's_sign": {"agree": 3, "disagree": 0}, "on_each_pair's_order": {"agree": 3, "disagree": 0}, "mean_difference": -0.05, "mean_absolute_difference_as_percent_of_the_mean_size": 3.0, "mean_absolute_difference_in_changes_between_members_as_percent_of_their_mean_size": 6.2}}}]}